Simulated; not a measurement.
{"property": "adsorption energy", "adsorbate": "AcOH", "adsorbate_name": "acetic acid", "adsorbate_formula": "C2H4O2", "surface": "TiN(111), with a full layer of F in the places of the next N", "series": ["Adsorption of AcOH on TiN(111), changing how the surface is ended"], "definition": "The energy of the slab with one adsorbate, less those of the relaxed clean slab and the free adsorbate, so that a negative one means binding. It has no zero-point, thermal or spin–orbit term.", "method": "Plane-wave PAW DFT, with a dipole correction and Gaussian smearing of 0.2 eV, extrapolated to none. r²SCAN+rVV10 relaxed the slabs at a cutoff of 570 eV with a shifted 2×2 mesh, and their energies are single points with a shifted 3×3 mesh. rev-vdW-DF2 and vdW-DF2 each relaxed the lowest structure and its references again, with no search of its own (so a looser form may be lower in it) and with the slab scaled to its own lattice, at 510 eV (570 for vdW-DF2). The free adsorbate is in a box, at Γ with 0.01 eV of smearing. The DFT code's cutoffs are the middle of a smooth edge, and its single points have its search for lower electronic states. The slab's runs have no spin.", "slab": "The slab was cut from the bulk crystal, with 7 atomic layers, of which 4 are Ti. The lowest 3 are held at the bulk's places. A held layer of O covers its back. Its cell has 48 Ti, 36 N, 12 F and 12 O, and one adsorbate on one side, which is 1.08 per nm².", "search": "The learned potential PET-MAD with D3 and another learned potential proposed poses from 240 starts and 48 further moves. DFT took a few steps in 10 trials, and went on to relax 5. The search was for the whole molecule, and didn't look for its reactions, whose products may lie much lower. Starts were put in contact, so a barrier may lie between the gas and a structure here.", "known_errors": "This sort of face wasn't checked against measurements. On others r²SCAN+rVV10 mostly bound small adsorbates too strongly, with mean errors of 23% for atoms, radicals and CO on bare metals, 31% for other molecules there and 41% on bare conducting compounds. Against the RPA on its own structures, on Cu, Ru, Mo and TiN, r²SCAN+rVV10 bound molecules more strongly by 0.42 eV on average (44%, in 38 cases), and atoms and radicals by 0.45 eV (12%, in 17). rev-vdW-DF2 did so by 21% and 13%. In 70 random cases, two searches that were at least as thorough as this one differed by over 0.05 eV in five (by up to 1.2 eV, or about 50%), and in a sixth only one of them found a minimum with the molecule whole. So a lower structure is missed in a few per cent or more. In 25 cases, 1.3 to 2 times the area moved the energy by 0.02 eV on average (1%), and 0.19 at most. On ten metallic faces two more held layers moved CO's and O's energies by 0.06 eV on average (2%), and by 0.13 at most.", "notes": ["The full, ordered layer is an idealised ending."], "adsorption_energy_eV": {"r²SCAN+rVV10": -0.34, "rev-vdW-DF2": -0.26, "vdW-DF2": -0.31}, "agreement": "The 3 functionals agree on the sign. They span 0.08 eV, or 24% of r²SCAN+rVV10's value.", "in_r²SCAN+rVV10": {"geometry": {"about": "A bond here is a distance within 0.4 Å of the sum of two covalent radii, or 0.3 Å with H.", "binding": "No atom of it is within bonding distance of the surface, and it has no ordinary hydrogen bond.", "pair_that_comes_nearest_to_a_bond_ang": {"adsorbate C to surface F": 2.74}, "height_of_its_lowest_O_over_the_outermost_F_ang": 2.47, "its_most_changed_bonds_free_and_adsorbed_ang": {"C–O": [[1.356, 1.353], [1.203, 1.205]], "C–H": [[1.09, 1.092], [1.085, 1.086], [1.091, 1.09]], "O–H": [[0.968, 0.969]]}, "largest_move_in_the_slab_but_for_H_ang": {"F": 0.03}, "shortest_distance_to_its_periodic_images_ang": 6.95}, "parts_of_the_energy_eV": {"straining_the_slab": 0.02, "straining_the_adsorbate": 0.0, "joining_the_two_in_those_shapes": -0.36}, "rVV10's_term_within_the_whole_eV": -0.23, "bader_charges_e": {"net_on_the_adsorbate's_atoms": 0.01}, "dipole_of_the_free_adsorbate_debye": 1.77, "work_function_clean_and_covered_eV": [4.33, 4.25], "other_relaxed_structures": [{"binding": "No atom of it is within bonding distance of the surface. It donates 1 hydrogen bond.", "energy_from_the_same_zero_eV": -0.28}, {"binding": "It has become C2H4FO2 (with F from the slab, bonded to the surface's Ti). Within the slab 3 Ti–F bonds opened.", "energy_from_the_same_zero_eV": -0.16}], "structure": {"about": "In Å, from the slab's nearest atom, with z along the outward normal.", "cell_ang": [[10.347, 0.0, 0.0], [-5.174, 8.961, 0.0], [0.0, 0.0, 30.0]], "adsorbate": ["C -3.64 1.54 2.82", "C -2.17 1.54 2.54", "O -1.47 2.51 2.39", "O -1.68 0.28 2.46", "H -4.14 0.77 2.24", "H -4.05 2.52 2.61", "H -3.79 1.31 3.88", "H -0.73 0.36 2.26"], "nearest_atoms_of_the_slab": ["F 0.00 0.00 0.00", "F -5.18 -0.03 -0.06", "F -2.62 1.47 -0.16", "F -5.18 2.98 -0.02", "F 0.02 2.95 -0.09", "F -2.63 -1.51 -0.07", "F -2.64 4.47 -0.07", "Ti -4.40 1.49 -1.33", "Ti -1.69 -0.07 -1.32", "Ti -1.72 3.02 -1.31"]}}, "as_the_other_functionals_relaxed_it": {"rev-vdW-DF2": {"lattice_longer_by_percent": 0.1, "distance_from_its_C_to_F_ang": 2.84}, "vdW-DF2": {"lattice_longer_by_percent": 2.5, "distance_from_its_C_to_F_ang": 2.83}}, "orbital_levels_from_the_vacuum_eV": {"about": "An empty level within 1.2 eV of the vacuum is left out.", "r²SCAN+rVV10": {"free_adsorbate": {"highest_filled": -6.82}}}, "runs_below": "They are those on the slab with its adsorbate, and any that ran out of memory. The references' had like inputs, and are left out with their warnings. The first steps were stopped after six on purpose, which the DFT code can call a failure.", "run_times": ["relaxations with a learned potential, and not DFT (116 atoms): 41 s on one shared H100.", "search for poses with the learned potential PET-MAD-S 1.6.0 and D3 (116 atoms): 1,469 s on 16 vCPUs (AMD EPYC).", "r²SCAN+rVV10 first steps from several poses in the DFT code, 3 runs (116 atoms): 715 to 994 s each on 8 vCPUs (AMD EPYC, Intel Xeon).", "r²SCAN+rVV10 relaxation, 5 runs (116 atoms): 114 to 785 s each on 8 vCPUs (AMD EPYC, Intel Xeon).", "run in the DFT code that needed more memory, 2 runs: 600 to 920 s each on 8 vCPUs (AMD EPYC).", "r²SCAN+rVV10 single point (116 atoms): 733 s on 16 vCPUs (Intel Xeon).", "r²SCAN+rVV10 single point, 4 runs (116 atoms): 474 to 762 s each on 8 vCPUs (AMD EPYC, Intel Xeon).", "rev-vdW-DF2 relaxation (116 atoms): 643 s on 8 vCPUs (AMD EPYC).", "rev-vdW-DF2 single point (116 atoms): 238 s on 8 vCPUs (Intel Xeon).", "vdW-DF2 relaxation (116 atoms): 676 s on 8 vCPUs (Intel Xeon).", "vdW-DF2 single point (116 atoms): 329 s on 8 vCPUs (Intel Xeon)."]}